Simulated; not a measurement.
{"formula": "Sc2SeS2", "space_group": "Immm", "property": "core-level shift in X-ray photoemission", "of": {"line": "Sc 2p", "reference": "scandium, in space group 194"}, "method": {"name": "r²SCAN without spin–orbit coupling, with a core electron taken out of one atom in a supercell of 40 atoms, and the valence electrons relaxed (ΔSCF). Our own script subtracts the reference crystal's result", "program": "VASP 6.6.1, with our DFT code and pydefect 0.10.1 for a charged supercell's images", "known_error": "In our tests on 31 lines of mostly covalent crystals with a gap and no oxygen or halogen, it missed the measured shifts by 0.3 eV on average, usually too high, and by about 0.9 in diamond, AlN and ZnS, while in ionic oxides most shifts were about 1 eV too high."}, "notes": ["The hole leaves the supercell charged. The screening part includes a correction of +0.27 eV for its periodic images, with the electrons' permittivity of 7.1 to 8.4 that our DFT code gives in r²SCAN.", "Counted from the valence band's top, as the known error's measurements of such crystals are too, a shift tells as much of that top as of the atom's charge. Counted from the Fermi level, as most spectra are, the line would lie higher by up to that top's real distance from the conduction band. The top is r²SCAN's, whose error differs between kinds of state, so a small shift between two crystals with unlike tops may be the functional's.", "A positive shift is a higher binding energy than the reference's. The initial-state part is from the level's depth in the ground state, and the screening part is positive where the hole is screened less well than in the reference. Satellites, vibrations and surfaces are left out.", "The level's depth is from the crystal's own cell, and the screening part from two runs of the supercell with the same settings, with the hole and without. There the hole's atom is a species of its own, and the others may have softer PAW files.", "The reference was calculated at its measured structure.", "The remaining notes are on the crystal's structure and ground state.", "The gap in r²SCAN is typically 20 to 30% too narrow, by our tests."], "structure": {"cell": {"a": 3.765, "b": 5.112, "c": 11.86}, "sites": [["Sc", "4i", 0, 0, 0.1631], ["Se", "2b", 0, 0.5, 0.5], ["S", "4j", 0.5, 0, 0.3098]], "relaxed_in": "r²SCAN", "starting_structure": "a calculated one, made by putting other elements into a structure from the Materials Project or the Crystallography Open Database and relaxing it with the learned potential PET-OMat"}, "values": {"binding_energy_from_the_valence_band_top_eV": 399.51, "binding_energy_shift_eV": 1.21, "initial_state_part_eV": -0.04, "screening_part_eV": 1.25, "counted_from": "the valence band's top", "reference_counted_from": "the Fermi level"}, "ground_state": {"method": "r²SCAN", "program": "our DFT code", "energy_above_hull_meV_per_atom": 13, "magnetic_order": "none"}, "run_times": {"this_property": ["Our DFT code, r²SCAN DFPT permittivity and Born charges with their ground state (5 atoms, 200 k-points, further k-points of its own for the field's response): 11 s on 16 vCPUs (AMD EPYC).", "pydefect, image-charge correction: 2 s on 4 vCPUs (Intel Xeon).", "Its runs, timed or not, include those on its reference."]}}